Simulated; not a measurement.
{"formula": "Rb2La2US6", "space_group": "C2/m", "property": "orbital make-up of the electronic states", "method": {"name": "r²SCAN+rVV10, with Löwdin's projections of the states", "program": "our DFT code", "known_error": "In our tests on 61 crystals, our DFT code and VASP agreed within 0.05 eV on a centre and 1 point on a share nine times in ten, but another choice of orbitals often changes a share by 10 to 60% of itself, and typically moves a centre by 0.1 eV, or by 0.3 for an early metal's d and 0.7 for a metal's p."}, "notes": ["Our DFT code projects the states on free atoms' orbitals, made orthogonal by Löwdin's method, and our own script averages over energy, so counts and shares are approximate.", "A shell's centre is the mean energy of the middle 80% of its filled states, over all its element's atoms, and its marks are the means around their 10% and 90% points. Its count includes its share of the bonds, so a formally empty shell has one too.", "Energies are from the valence-band top, and states are counted down to −12 eV, or −17 for Rb 4p, La 5d, U 6d and S 3p. A shell may have gaps between its marks, so its centre is a mean and needn't be a level. Weight in a distant band can pull a mark far out, and the centre too.", "In reality the 5f states of U are much changed by spin–orbit coupling and by correlation, which are left out, so their figures are only a rough guide.", "The shares of the highest filled and the lowest empty state are means over any states that are degenerate with them. Those within 0.3 eV can differ, since a flatter band nearby can outweigh that state.", "The rest of the states lies in shells that aren't named, such as most elements' outer s, or in no orbital, as between the atoms. Most metals' empty p shells aren't projected on, so their neighbours' counts and shares take in part of that weight.", "The d shells of La and U are wide enough to take in part of the neighbours' states, so their weight in the filled states can be too high.", "The f shell of La is empty in the free atom, so its count is mixed in from other states, and its weight in the filled states depends much on the projection.", "These states are calculated without spin–orbit coupling, which would split Rb 4p.", "The remaining notes are on the crystal's structure and ground state.", "A partly filled 5f shell has several states in r²SCAN, and a calculation can end in one that is up to 0.1 eV per atom above the lowest, with another gap and another ranking of the magnetic orders.", "The ground state's moments on uranium are the spins alone, without the orbital moments that spin–orbit coupling brings. The real moments on uranium, and their order, may be quite different, or they may vanish.", "r²SCAN puts the filled 5f levels of uranium too high and the empty ones too low, so the real gap may be much wider than r²SCAN's.", "With spin–orbit coupling a gap in r²SCAN+rVV10 is usually too narrow, so it needn't be nearer the real one than the gap without.", "r²SCAN+rVV10 can choose the wrong magnetic order, or give one to a crystal that really has none."], "caution": "The crystal's structure or ground state is in some doubt; see the notes after the results.", "values": {"filled_shells": {"Rb 4p": {"electrons_per_atom": 6.0, "centre_eV": -11.14, "lower_mark_eV": -11.6, "upper_mark_eV": -11.0}, "La 5d": {"electrons_per_atom": 1.7, "centre_eV": null, "lower_mark_eV": null, "upper_mark_eV": -2.1}, "La 4f": {"electrons_per_atom": 0.2, "centre_eV": -1.99, "lower_mark_eV": -4.0, "upper_mark_eV": -1.5}, "U 6d": {"electrons_per_atom": 2.3, "centre_eV": null, "lower_mark_eV": null, "upper_mark_eV": -2.4}, "U 5f": {"electrons_per_atom": 2.9, "centre_eV": -0.7, "lower_mark_eV": -2.3, "upper_mark_eV": 0.0}, "S 3p": {"electrons_per_atom": 4.8, "centre_eV": -2.47, "lower_mark_eV": -3.4, "upper_mark_eV": -1.7}}, "shares_within_0.3_eV_of_the_valence_band_top_percent": {"U 5f": 88, "S 3p": 8, "La 5d": 2, "La 4f": 1, "the rest": 1}, "shares_within_0.3_eV_of_the_conduction_band_bottom_percent": {"U 5f": 78, "S 3p": 11, "La 5d": 6, "La 4f": 2, "the rest": 3}, "shares_of_the_highest_filled_state_percent": {"U 5f": 88, "S 3p": 9, "La 5d": 2, "the rest": 1}, "shares_of_the_lowest_empty_state_percent": {"U 5f": 75, "La 5d": 10, "S 3p": 9, "La 4f": 2, "the rest": 3}}, "structure": {"cell": {"a": 7.316, "b": 12.582, "c": 8.055, "beta": 107.8}, "sites": [["Rb", "4g", 0, 0.1702, 0], ["La", "4h", 0, 0.3342, 0.5], ["U", "2c", 0, 0, 0.5], ["S", "4i", 0.247, 0, 0.3086], ["S", "8j", 0.2218, 0.1602, 0.6915]], "relaxed_in": "r²SCAN+rVV10", "starting_structure": "a calculated one from the Alexandria database"}, "ground_state": {"method": "r²SCAN+rVV10", "program": "our DFT code", "energy_above_hull_meV_per_atom": 46, "magnetic_order": "antiferromagnetic"}, "notes_on_the_results": {"notes": ["Part of La 5d lies far down, among the s bands, which pull its lower mark down to −12.1 eV, and can pull its centre too, which comes out at −3.80 eV, so neither is given as a value.", "Part of U 6d lies far down, among the s bands, which pull its lower mark down to −12.3 eV, and can pull its centre too, which comes out at −4.59 eV, so neither is given as a value.", "The highest energy at which Rb 4p holds most of the states is −10.79 eV, and the next band begins 6.85 eV above that.", "The remaining notes are on the crystal's structure and ground state.", "In its magnetic order, a distortion strains the crystal by up to 0.2%, which is averaged out in the structure that is given."]}, "run_times": {"this_property": ["Our DFT code, r²SCAN+rVV10 single point with density of states (22 atoms, 48 k-points, 320-point k-mesh for the density of states, spin-polarised): 24 min on 16 vCPUs (Intel Xeon)."]}}